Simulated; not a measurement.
{"material": "amorphous Ge₁₂Sb₁₁Te₅₀Se₂₇", "family": "selector and phase-change alloys", "design": {"base": "Te", "second": "Sb", "second_percent": 11, "third": "Se", "third_percent": 27, "fourth": "Ge", "fourth_percent": 12}, "nominal_atomic_percent": {"Ge": 12.0, "Sb": 11.0, "Se": 27.0, "Te": 50.0}, "method": "One cell of this glass, which learned potentials quenched from the melt and DFT then relaxed. One cell's values scatter about the glass's. The melts were cooled under a load, which was chosen to bring six trial glasses near their measured densities. So fast a quench leaves more disorder than a real glass has, and the composition may really crystallise or unmix. The cells were relaxed in r²SCAN+rVV10 at one k-point, without spin, first by VASP and then more tightly by our DFT code, which moved this cell's atoms by up to 0.42 Å. The density, the neighbours, the spectrum and HSE06's levels are our DFT code's, of the cells as it left them. The moduli, the formation energy and any dielectric constant are VASP's, of the cells as VASP had left them. A cell counts as relaxed if no force is over 0.15 eV/Å. A learned potential proposes how the ions follow a strain or a field, and directions in which it slides are pinned. That can leave one cell's modulus a fifth too high. The moduli are Voigt's averages, an upper bound. Neighbours are counted within 0.4 Å of the sum of their covalent radii but not across four-membered rings, and their means are over the atoms. The mean bond length averages each kind of bond's median. The formation energy is from the elements' crystals and molecules, whose runs had their own cutoff and k-meshes, with no correction. The electrons' responses are plain r²SCAN's. The spectrum is our DFT code's, of independent electrons on a 2×2×2 mesh, with the empty bands raised by HSE06's shift. Tauc's line is fitted where α is 100,000 to 400,000 per cm. The index is at 1550 nm, from that spectrum alone. The index leaves out the defects' absorption, below the Tauc gap or under 0.25 eV in r²SCAN. From that cut up to the foot of the range of Tauc's fit, or to 0.2 eV above the cut if that is higher, ε₂ is capped by a curve of Tauc's form, (1 − cut/E)², which is scaled to meet the spectrum there, so that ε₂ falls to zero with no step. That shape is a choice. The cut, and the share of ε₂ that the cap keeps, are the whole glass's. A nearly gapless cell's index can be a fifth from the others'. In plain r²SCAN this cell's gap is 0.32 eV at Γ, but 0.17 eV on the spectrum's mesh, so a gap at Γ overstates its band gap.", "check_against_measurements": {"summary": "Against measurements on chalcogenide films and glasses, this method's mean error, and its root-mean-square error in a change, were: density 3% low and 4% (32 cases, and 1 with no value); Young's modulus 14% low and 20% (32 cases); index 7% high and 11% (18 cases); dielectric constant κ 4% high and 24% (8 cases, and 2 with no value); Tauc gap 22% low and 29% (27 cases). Over amorphous materials of all sorts, they were 1% high and 2% for 50 bond lengths, and 1% high and 13% for 53 coordination numbers. Between like materials the Tauc gap did no better than predicting no change. There were too few cases to judge dielectric constant κ. No formation energy or thermal conductivity was compared. The check didn't have the cap on the spectrum, or our DFT code's relaxation, spectra and levels, so the errors with those are untested.", "properties": {"density": {"bar": "met", "least_change_taken_as_resolved": "10%"}, "Young's modulus": {"bar": "missed, with an error in a change of 20%, against a bar of 13% and 44% for predicting no change", "least_change_taken_as_resolved": "22%"}, "refractive index": {"bar": "missed, with an error in a change of 11%, against a bar of 3.5% and 22% for predicting no change", "least_change_taken_as_resolved": "13%"}, "mean bond length": {"bar": "missed, with an error in a change of 2.7% among films, against a bar of 2% and 22% for predicting no change", "least_change_taken_as_resolved": "4%"}, "mean coordination number": {"bar": "missed, with an error in a change of 13% (15% among films), against a bar of 10% and 69% for predicting no change", "least_change_taken_as_resolved": "17%"}}, "failed": {"Tauc gap, between like materials": "an error in a change of 29%, against a bar of 9% and 24% for predicting no change"}}, "atoms_in_the_cell": {"Ge": 12, "Sb": 10, "Se": 27, "Te": 49}, "density_g_per_cm3": 5.309, "youngs_modulus_gpa": null, "mean_coordination": 2.408, "mean_bond_length_angstrom": 2.638, "formation_energy_ev_per_atom": -0.036, "refractive_index": 3.798, "tauc_gap_ev": 0.749, "bulk_modulus_gpa": null, "shear_modulus_gpa": null, "hse06_gap_between_levels_at_gamma_ev": 0.525, "failures": ["It gave no response to a field. As VASP had left it, its gap in r²SCAN is under 0.25 eV, which is too narrow for a finite field."], "structure_from_the_learned_potential": {"cubic_cell_side_angstrom": 14.75, "positions_angstrom": {"Ge": [[0.614, 12.696, 3.816], [13.563, 6.579, 4.449], [1.685, 5.08, 9.665], [5.542, 4.021, 8.526], [11.028, 2.803, 8.811], [13.137, 4.059, 6.922], [0.144, 4.007, 12.116], [2.162, 13.229, 7.074], [2.677, 2.261, 7.191], [6.606, 14.401, 3.441], [3.189, 0.372, 4.127], [6.837, 5.313, 5.996]], "Sb": [[0.648, 10.15, 0.762], [12.046, 2.783, 3.468], [9.755, 6.54, 9.25], [12.393, 4.031, 14.5], [4.249, 11.819, 13.984], [14.718, 12.582, 11.727], [11.52, 12.293, 9.611], [8.258, 2.338, 4.824], [0.835, 7.348, 13.302], [10.676, 14.57, 2.329]], "Se": [[13.517, 13.9, 9.805], [0.687, 4.925, 14.221], [6.784, 4.286, 3.893], [9.998, 0.677, 8.541], [14.379, 5.858, 10.637], [3.883, 13.291, 5.448], [0.93, 0.263, 3.468], [1.096, 0.555, 7.576], [13.399, 2.716, 8.85], [4.562, 0.018, 2.245], [10.75, 3.904, 6.717], [13.145, 2.487, 12.502], [2.076, 3.189, 11.028], [4.647, 5.474, 6.863], [7.853, 7.469, 5.974], [7.741, 3.735, 7.574], [1.836, 7.852, 0.933], [14.089, 2.89, 5.075], [5.143, 10.11, 0.978], [13.679, 2.577, 1.502], [1.943, 10.688, 13.272], [6.53, 0.592, 5.617], [4.433, 1.933, 8.753], [0.405, 11.95, 6.084], [1.518, 4.373, 7.386], [10.089, 2.864, 14.692], [3.479, 2.571, 4.972]], "Te": [[8.148, 1.28, 2.064], [13.443, 6.649, 7.078], [13.023, 10.043, 8.591], [2.469, 11.362, 2.545], [4.499, 9.689, 6.9], [10.097, 9.816, 5.724], [7.109, 8.86, 14.5], [5.835, 13.291, 8.784], [4.485, 2.199, 14.032], [10.207, 4.242, 10.853], [11.573, 11.283, 12.32], [1.966, 0.945, 13.901], [11.328, 5.532, 3.525], [5.789, 8.423, 4.78], [7.481, 11.956, 3.523], [3.519, 7.118, 12.469], [1.071, 5.411, 3.929], [3.516, 3.742, 1.601], [9.196, 12.258, 1.378], [7.976, 7.821, 2.153], [3.234, 7.183, 9.712], [11.721, 13.753, 13.698], [7.194, 7.316, 10.193], [4.885, 5.958, 0.772], [9.566, 0.075, 10.994], [2.108, 7.966, 4.137], [5.673, 0.356, 11.955], [0.522, 10.22, 10.171], [8.701, 10.014, 9.397], [9.131, 5.18, 1.14], [10.061, 7.16, 13.417], [13.631, 9.051, 3.647], [5.944, 4.808, 10.983], [7.335, 13.729, 13.904], [14.073, 13.445, 0.311], [7.89, 11.663, 11.85], [3.335, 12.036, 9.149], [12.973, 12.376, 2.743], [7.676, 2.273, 11.236], [6.908, 4.596, 14.223], [2.031, 8.31, 6.932], [7.405, 11.538, 7.375], [10.875, 8.939, 2.939], [12.092, 8.123, 0.264], [2.422, 14.152, 11.546], [5.39, 10.412, 11.802], [10.401, 14.41, 5.118], [11.266, 8.198, 11.057], [11.686, 12.061, 5.85]]}}, "structure_relaxed_by_dft": {"cubic_cell_side_angstrom": 14.852, "positions_angstrom": {"Ge": [[0.53, 12.685, 3.868], [13.587, 6.625, 4.511], [1.832, 4.963, 9.688], [5.583, 3.977, 8.495], [11.137, 2.976, 8.931], [13.204, 4.109, 6.917], [0.224, 3.911, 12.122], [2.165, 13.244, 7.159], [2.698, 2.183, 7.197], [6.551, 14.513, 3.477], [3.134, 0.281, 4.161], [6.917, 5.348, 6.056]], "Sb": [[0.49, 10.176, 0.799], [12.07, 2.929, 3.448], [10.184, 6.846, 9.272], [12.409, 3.954, 14.349], [4.216, 11.604, 14.38], [0.032, 12.614, 11.975], [11.537, 12.739, 10.014], [8.279, 2.371, 4.903], [0.757, 7.403, 13.212], [10.623, 14.584, 2.422]], "Se": [[13.746, 14.015, 10.034], [0.596, 4.973, 14.192], [6.895, 4.34, 3.936], [9.98, 0.919, 8.632], [14.607, 5.751, 10.589], [3.859, 13.323, 5.496], [0.867, 0.16, 3.521], [1.106, 0.492, 7.619], [13.498, 2.724, 8.804], [4.496, 14.805, 2.265], [10.809, 4.071, 6.827], [13.387, 2.323, 12.509], [2.197, 3.103, 11.101], [4.696, 5.479, 6.873], [7.971, 7.465, 6.075], [7.814, 3.752, 7.627], [1.449, 7.781, 0.874], [14.105, 2.897, 5.059], [4.987, 9.758, 1.161], [13.771, 3.011, 1.535], [1.907, 10.657, 13.477], [6.549, 0.594, 5.665], [4.54, 1.848, 8.664], [0.376, 11.968, 6.159], [1.583, 4.293, 7.4], [10.257, 2.472, 14.557], [3.424, 2.494, 4.954]], "Te": [[8.116, 1.301, 2.174], [13.64, 6.69, 7.154], [13.113, 10.058, 8.864], [2.379, 11.323, 2.588], [4.591, 9.695, 6.87], [10.2, 9.775, 5.552], [7.32, 8.945, 14.77], [5.915, 13.244, 8.894], [4.538, 2.364, 14.234], [10.442, 4.55, 10.947], [11.656, 11.495, 12.592], [2.021, 1.021, 14.01], [11.315, 5.657, 3.688], [6.039, 8.543, 4.798], [7.389, 12.034, 3.438], [3.495, 7.104, 12.588], [1.006, 5.504, 3.912], [3.617, 3.698, 1.737], [9.074, 12.432, 1.329], [8.352, 7.721, 2.159], [3.451, 7.049, 9.832], [11.764, 13.962, 13.972], [7.649, 7.756, 10.162], [4.991, 5.987, 1.01], [9.741, 0.043, 11.014], [1.963, 8.097, 4.174], [5.587, 0.727, 11.778], [0.579, 10.304, 10.268], [8.895, 10.191, 9.424], [9.328, 4.599, 0.937], [9.925, 7.624, 13.398], [13.767, 9.065, 3.647], [5.896, 4.845, 10.927], [6.968, 14.141, 13.791], [14.191, 13.899, 0.437], [7.688, 12.085, 12.101], [3.426, 12.066, 9.229], [13.026, 12.469, 2.622], [7.633, 2.66, 11.283], [6.867, 4.702, 14.332], [2.172, 8.274, 6.946], [7.483, 11.533, 7.397], [10.956, 9.179, 2.655], [12.118, 8.022, 0.151], [2.539, 14.173, 11.769], [5.486, 10.337, 12.145], [10.231, 14.211, 5.207], [11.668, 8.581, 11.083], [11.772, 11.982, 5.736]]}}, "structure_as_vasp_had_left_it": {"cubic_cell_side_angstrom": 14.862, "positions_angstrom": {"Ge": [[0.533, 12.766, 3.871], [13.695, 6.621, 4.455], [1.773, 5.013, 9.723], [5.643, 4.06, 8.562], [11.127, 2.838, 8.812], [13.26, 4.093, 6.922], [0.208, 3.92, 12.172], [2.181, 13.259, 7.185], [2.723, 2.224, 7.264], [6.542, 14.557, 3.481], [3.147, 0.311, 4.209], [6.922, 5.393, 6.042]], "Sb": [[0.421, 10.202, 0.811], [12.249, 2.831, 3.471], [9.983, 6.695, 9.258], [12.553, 4.008, 14.558], [4.134, 11.705, 14.188], [14.862, 12.586, 11.991], [11.633, 12.554, 9.916], [8.251, 2.424, 4.873], [0.774, 7.394, 13.28], [10.582, 14.653, 2.338]], "Se": [[13.691, 14.055, 10.12], [0.697, 4.943, 14.245], [6.814, 4.368, 3.926], [10.02, 0.743, 8.605], [14.542, 5.736, 10.645], [3.876, 13.335, 5.514], [0.886, 0.222, 3.541], [1.153, 0.507, 7.689], [13.506, 2.683, 8.801], [4.478, 14.843, 2.286], [10.876, 3.932, 6.698], [13.333, 2.394, 12.614], [2.156, 3.111, 11.087], [4.741, 5.568, 6.949], [8.025, 7.495, 6.016], [7.849, 3.791, 7.597], [1.438, 7.818, 0.929], [14.297, 3.004, 5.076], [5.054, 9.927, 1.041], [13.934, 2.762, 1.538], [1.836, 10.588, 13.432], [6.543, 0.632, 5.67], [4.567, 1.94, 8.746], [0.367, 12.025, 6.148], [1.588, 4.332, 7.429], [10.28, 2.727, 14.861], [3.454, 2.52, 5.02]], "Te": [[8.078, 1.321, 2.118], [13.597, 6.686, 7.107], [13.115, 10.319, 8.72], [2.344, 11.436, 2.506], [4.665, 9.761, 7.009], [10.21, 9.894, 5.508], [7.188, 8.961, 14.682], [5.896, 13.312, 8.949], [4.485, 2.343, 14.195], [10.398, 4.349, 10.865], [11.668, 11.36, 12.551], [2.01, 0.949, 14.071], [11.468, 5.576, 3.52], [6.032, 8.607, 4.862], [7.388, 12.084, 3.488], [3.507, 7.044, 12.608], [1.183, 5.6, 3.955], [3.647, 3.633, 1.761], [9.093, 12.395, 1.369], [8.197, 7.853, 2.127], [3.302, 7.15, 9.86], [11.746, 13.83, 13.895], [7.449, 7.581, 10.173], [4.878, 5.97, 0.958], [9.646, 0.12, 11.058], [2.067, 8.221, 4.213], [5.582, 0.663, 11.837], [0.521, 10.308, 10.265], [8.872, 10.095, 9.406], [9.27, 5.012, 1.012], [10.162, 7.315, 13.392], [13.774, 9.107, 3.678], [6.059, 4.913, 10.981], [6.997, 13.968, 13.774], [14.18, 13.752, 0.36], [7.677, 11.934, 11.99], [3.407, 12.058, 9.286], [13.026, 12.539, 2.691], [7.761, 2.49, 11.289], [6.862, 4.738, 14.368], [2.206, 8.362, 6.99], [7.469, 11.593, 7.448], [11.034, 9.131, 2.718], [12.298, 7.948, 0.147], [2.523, 14.154, 11.809], [5.385, 10.297, 12.018], [10.207, 14.358, 5.13], [11.481, 8.359, 11.093], [11.732, 12.141, 5.769]]}}, "notes_on_the_results": {"why_null": "Values of youngs_modulus_gpa, bulk_modulus_gpa and shear_modulus_gpa that aren't known to be sound are left out."}, "run_times": ["melt and quench on a learned NEP in LAMMPS, and an anneal on PET-MAD-S 1.6, 6 runs (96 to 102 atoms): 849 to 1,585 s each on 4 vCPUs (AMD EPYC).", "r²SCAN+rVV10 relaxation in our DFT code, 6 runs (96 to 102 atoms): 101 to 251 s each on 8 vCPUs (AMD EPYC, Intel Xeon).", "r²SCAN optical spectrum and HSE06 levels in our DFT code, 6 runs (96 to 102 atoms): 128 to 180 s each on 16 vCPUs (AMD EPYC)."]}